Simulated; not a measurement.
{"formula": "FrGeF5", "space_group": "Imma", "property": "relaxed structure and formation energy", "method": {"name": "r²SCAN", "program": "dft", "known_error": "On oxides and halides in our tests, it missed measured formation enthalpies by 0.07 eV per atom and volumes by 1% on average."}, "notes": ["A learned potential took the relaxation's first steps, and DFT finished it. No distortion of lower symmetry was looked for, except any that an order of spins or orbitals brings, so the crystal may be unstable against one.", "The values with spin–orbit coupling rest on a further run, with no atom moved. All the others leave it out.", "The hull is built from a list of measured and predicted phases of these elements, in the same method. Most of those were relaxed by a learned potential and then loosely by DFT, which in a few left the potential's cell as it was.", "A label such as F1 counts that element's sites, in the structure's order.", "Our list of phases has no other structure of this formula, so none was compared.", "Nearly all the compounds of Fr from which the hull is built are copies of like elements' compounds, so a missing competing phase is likelier than usual.", "Francium has no stable isotope, so this crystal is radioactive.", "The gap of a halide in r²SCAN is typically 25 to 35% too narrow, by our tests."], "values": {"formation_energy_eV_per_atom": -2.828, "energy_above_hull_meV_per_atom": 0, "band_gap_eV": 6.28, "gap_is_direct": false, "least_direct_gap_eV": 6.3, "density_g_per_cm3": 4.84, "volume_Å3_per_atom": 19.13, "magnetic_order": "none", "formation_energy_with_spin_orbit_eV_per_atom": -2.827, "band_gap_with_spin_orbit_eV": 6.29, "least_direct_gap_with_spin_orbit_eV": 6.31, "dimensions_of_bonding": 3, "is_polar": false, "nearest_neighbours_Å": {"Ge–F": 1.76, "Fr–F": 3.1}, "neighbours": {"Fr": "9 F (2 at 3.10, 6 at 3.11 and 1 at 3.57 Å) [2 more F at 4.21 Å]", "Ge": "6 F (4 at 1.76 and 2 at 1.94 Å)", "F1": "2 Ge at 1.94 Å (159° apart) and 1 Fr at 3.57 Å", "F2": "1 Ge at 1.76 Å and 2 Fr at 3.11 Å", "F3": "1 Ge at 1.76 Å and 2 Fr at 3.10 and 3.11 Å"}, "shortest_distances_of_other_pairs_Å": {"Ge–Ge": 3.82, "Fr–Fr": 3.85}, "lowest_mixture_of_other_formulas": [{"formula": "Fr2GeF6", "space_group": "Fm-3m", "share_of_atoms": 0.643, "formation_energy_eV_per_atom": -2.978, "structure_is_by_analogy": true}, {"formula": "GeF4", "space_group": "Cmce", "share_of_atoms": 0.357, "formation_energy_eV_per_atom": -2.532, "structure_is_from": "our own calculations"}], "energy_above_that_mixture_meV_per_atom": -9}, "structure": {"cell": {"a": 7.637, "b": 8.424, "c": 8.326}, "sites": [["Fr", "4e", 0, 0.25, 0.722], ["Ge", "4c", 0.25, 0.25, 0.25], ["F", "4e", 0, 0.25, 0.2927], ["F", "8g", 0.25, 0.0406, 0.25], ["F", "8i", 0.2126, 0.25, 0.0412]], "relaxed_in": "r²SCAN", "before_relaxation": {"source": "a guess, made by putting other elements into another crystal's structure, with its cell estimated from like compounds, by learned potentials and a fit to DFT's volumes", "space_group": "Imma", "cell": {"a": 7.658, "b": 8.325, "c": 8.263}, "sites": [["Fr", "4e", 0, 0.25, 0.719], ["Ge", "4c", 0.25, 0.25, 0.25], ["F", "4e", 0, 0.25, 0.301], ["F", "8g", 0.25, 0.0359, 0.25], ["F", "8i", 0.2069, 0.25, 0.0383]]}}, "notes_on_the_results": {"notes": ["Through its 6 F, Ge shares corners with 2 Ge (Ge–F–Ge 159°). That count leaves out Fr.", "The formation energy is relative to bcc Fr (a calculated form, as the solid has never been made), diamond Ge and F₂ molecules.", "The GeF₄ in the mixture lies 4 meV per atom below a measured form, which is in space group I-43m (COD 1530188).", "The relaxed crystal is itself among the listed phases, one built by analogy with a form of CsGeF₅.", "No moments survive from a start with parallel spins.", "The band gap is indirect, from the zone-boundary point k = (0, 1, 0) to Γ. The least direct gap lies at Γ. Here k is in the reciprocal axes of the conventional cell."]}, "run_times": {"relaxation_and_ground_state": ["The learned potential PET-MAD, first guess at the structure, which DFT may not use (14 atoms): 12 s on 4 vCPUs (AMD EPYC).", "r²SCAN single point, 3 runs (14 atoms): from 8 s (3×3×3 k-mesh) to 34 s (192 k-points) on 4 vCPUs, summing to 70 s.", "r²SCAN relaxation (14 atoms, 32 k-points, 8 steps): 95 s on 4 vCPUs (Intel Xeon).", "r²SCAN single point with band energies, 2 runs (14 atoms, 32 k-points): 16 s (bands at 20 k-points) and 35 s (bands at 52 k-points) on 4 vCPUs.", "r²SCAN+SOC single point with band energies (14 atoms, 3×3×3 k-mesh, bands at 10 k-points): 28 s on 16 vCPUs (AMD EPYC).", "Together these used 23 vCPU-minutes."]}}